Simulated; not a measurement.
{"formula": "BaSiO3", "space_group": "P2_12_12_1", "property": "barrier to an ion's migration", "of": {"ion": "Ba", "charge": 2, "mechanism": "interstitial", "path": "the easiest"}, "method": {"name": "a search for hops in the learned potential PET-MAD, which gave no path to be calculated in r²SCAN", "program": "UPET 0.3.1 and ASE 3.30", "known_error": "For insulators' own interstitials we have compared only four barriers with measurements, and plain r²SCAN was 0.2 to 0.4 eV too low for F in three fluorites, and 0.06 for Ag in AgBr."}, "notes": ["Within one search, any second potential only recalculates the energies, with no atom moved, and its figures aren't given here.", "The remaining notes are on the crystal's structure and ground state.", "A real form can lie above another if it is made at high pressure or temperature. DFT can also misrank two forms, as r²SCAN puts rutile above anatase, and hcp Co above bcc.", "The gap in r²SCAN is typically 20 to 30% too narrow, by our tests."], "values": {"barrier_eV": null}, "structure": {"cell": {"a": 4.589, "b": 5.618, "c": 12.475}, "sites": [["Ba", "4a", 0.229, 0.1867, 0.1426], ["Si", "4a", 0.1759, 0.8004, 0.9266], ["O", "4a", 0.1771, 0.2794, 0.5434], ["O", "4a", 0.2408, 0.0762, 0.904], ["O", "4a", 0.2436, 0.6141, 0.8329]], "relaxed_in": "r²SCAN", "starting_structure": "a calculated one from the Materials Project"}, "ground_state": {"method": "r²SCAN", "program": "dft", "energy_above_hull_meV_per_atom": 15, "magnetic_order": "none"}, "notes_on_the_results": {"notes": ["No barrier is given, since in the learned potential PET-MAD the atoms round the interstitial rearrange too far for it to be followed from site to site, which can be a sign that the crystal itself is unstable. That rests on structures that the potential relaxed and DFT didn't.", "The remaining notes are on the crystal's structure and ground state.", "The crystal lies 15 meV per atom above another structure of this formula, one from the Materials Project in space group C2/c."]}, "run_times": {"this_property": ["The learned potential PET-MAD, relaxations and nudged elastic bands for an interstitial's hops, unfinished (81 atoms): 2.4 min on 16 vCPUs (AMD EPYC)."]}}